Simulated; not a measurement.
{"formula": "Sr3Si4", "space_group": "Immm", "property": "relaxed structure and formation energy", "method": {"name": "r²SCAN", "program": "dft", "known_error": "On alloys and other crystals with few anions or none in our tests, it missed measured formation enthalpies by 0.05 eV per atom and volumes by 1.5% on average. Its competing phases and elements may have used one too. Put on one zero, their energies agreed within 0.13 meV per atom in nine of ten, but about one magnetic run in fifty ended in another state."}, "notes": ["A learned potential took the relaxation's first steps, and DFT finished it. No distortion of lower symmetry was looked for, except any that an order of spins or orbitals brings, so the crystal may be unstable against one.", "The hull is built from a list of measured and predicted phases of these elements, in the same method. Most of those were relaxed by a learned potential and then loosely by DFT, which in a few left the potential's cell as it was.", "The states at the Fermi level are averaged over about 0.1 eV.", "A label such as Sr1 counts that element's sites, in the structure's order.", "The formation energy is relative to fcc Sr (ferromagnetic in r²SCAN, unlike the real metal; the moments lower that metal by about 8 meV per Sr atom) and diamond Si."], "values": {"formation_energy_eV_per_atom": -0.48, "energy_above_hull_meV_per_atom": 14, "cohesive_energy_eV_per_atom": 3.92, "band_gap_eV": 0.0, "states_at_fermi_level_per_eV_per_atom": 0.52, "unenhanced_sommerfeld_coefficient_mJ_per_K2_per_mol_of_atoms": 1.21, "density_g_per_cm3": 3.49, "volume_Å3_per_atom": 25.47, "magnetic_order": "none", "dimensions_of_bonding": 3, "is_polar": false, "nearest_neighbours_Å": {"Si–Si": 2.41, "Sr–Si": 3.24}, "neighbours": {"Sr1": "12 Si (8 at 3.35 and 4 at 3.50 Å) and 6 Sr (4 at 3.94 and 2 at 4.02 Å)", "Sr2": "7 Si (6 at 3.24 and 1 at 3.32 Å) and 8 Sr (2 at 3.94, 4 at 3.99 and 2 at 4.02 Å)", "Si1": "3 Si (2 at 2.41 and 1 at 2.42 Å) and 6 Sr (2 at 3.24 and 4 at 3.35 Å)", "Si2": "2 Si at 2.41 Å (113° apart) and 7 Sr (4 at 3.24, 1 at 3.32 and 2 at 3.50 Å)"}, "lowest_mixture_of_other_formulas": [{"formula": "SrSi", "space_group": "Cmcm", "share_of_atoms": 0.571, "formation_energy_eV_per_atom": -0.547, "structure_is_from": "the Materials Project"}, {"formula": "SrSi2", "space_group": "P4_132", "share_of_atoms": 0.429, "formation_energy_eV_per_atom": -0.424, "structure_is_from": "the Materials Project"}], "energy_above_that_mixture_meV_per_atom": 14}, "structure": {"cell": {"a": 4.015, "b": 4.796, "c": 18.517}, "sites": [["Sr", "2a", 0, 0, 0], ["Sr", "4j", 0.5, 0, 0.1831], ["Si", "4i", 0, 0, 0.4347], ["Si", "4j", 0.5, 0, 0.3625]], "relaxed_in": "r²SCAN", "before_relaxation": {"source": "a calculated one from the Alexandria database", "space_group": "Immm", "cell": {"a": 4.019, "b": 4.785, "c": 18.606}, "sites": [["Sr", "2a", 0, 0, 0], ["Sr", "4j", 0.5, 0, 0.1834], ["Si", "4i", 0, 0, 0.4349], ["Si", "4j", 0.5, 0, 0.3623]]}}, "notes_on_the_results": {"notes": ["Another structure of this formula, one built by analogy with a form of Ba₃Si₄, in space group P4_2/mnm, lies 6 meV per atom above the crystal.", "The relaxed crystal is itself among the listed phases, one from Alexandria.", "No lower state came from starting with parallel or opposed spins."]}, "run_times": {"relaxation_and_ground_state": ["The learned potential PET-MAD, first guess at the structure, which DFT may not use (7 atoms): 10 s on 4 vCPUs (AMD EPYC).", "r²SCAN single point, 8 runs (7 atoms): from 6 s (200 k-points, light settings) to 16 s (240 k-points, spin-polarised, light settings) on 4 vCPUs (AMD EPYC), summing to 86 s.", "r²SCAN single point, 4 runs (14 atoms, spin-polarised, light settings): from 8 s (96 k-points) to 12 s (120 k-points) on 16 vCPUs (AMD EPYC), summing to 38 s.", "r²SCAN relaxation (7 atoms, 200 k-points, 5 steps): 15 s on 4 vCPUs (AMD EPYC).", "r²SCAN single point with band energies (7 atoms, 336 k-points, bands at 239 k-points): 12 s on 16 vCPUs (AMD EPYC).", "Together these used 21 vCPU-minutes."]}}